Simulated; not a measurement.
{"formula": "CuSc2B4O10", "space_group": "P2_1/c", "property": "altermagnetism and spin splitting", "method": {"name": "r²SCAN+U (U = 3 eV on Cu)", "program": "dft", "known_error": "Its classing of a given order agreed with a second analysis for all 137 antiferromagnets in our tests, and r²SCAN overstated the largest splitting by 40% in the one metal that we set against photoemission (Yang et al., arXiv:2405.12575)."}, "notes": ["These values belong to the calculated collinear order, which may well not be the real one, and another order would have others.", "A mean splitting is over a k-mesh with points where symmetry allows no splitting, which in our tests made it typically 5% too low, and can hide most of a small one.", "The remaining notes are on the crystal's structure and ground state.", "In our tests on ten oxides and oxychlorides of divalent Cu, the gap in r²SCAN with a U missed measured ones by 0.4 eV on average, and was from 1.0 too narrow to 0.4 too wide.", "r²SCAN+U can choose the wrong magnetic order, or give one to a crystal that really has none."], "caution": "Some of these results are doubtful; see the notes after them.", "values": {"is_altermagnet": true, "largest_spin_moment_within_a_sphere_μB": 0.71, "wave_type": "d", "mean_splitting_in_the_top_1_eV_of_filled_states_eV": 0.023, "mean_splitting_in_the_bottom_1_eV_of_empty_states_eV": 0.004, "largest_splitting_in_those_filled_states_eV": 0.127, "is_clearly_below_other_sorts_of_order": false, "best_other_order_less_best_altermagnet_meV_per_magnetic_atom": 0.1}, "structure": {"cell": {"a": 4.451, "b": 7.018, "c": 9.128, "beta": 90.72}, "sites": [["Cu", "2a", 0, 0, 0], ["Sc", "4e", 0.0052, 0.0935, 0.6604], ["B", "4e", 0.4644, 0.2266, 0.4245], ["B", "4e", 0.4694, 0.5959, 0.3308], ["O", "4e", 0.2087, 0.0897, 0.1719], ["O", "4e", 0.2222, 0.1048, 0.4644], ["O", "4e", 0.3205, 0.0939, 0.8604], ["O", "4e", 0.3337, 0.6546, 0.1899], ["O", "4e", 0.3524, 0.7269, 0.4436]], "relaxed_in": "r²SCAN+U (U = 3 eV on Cu)", "starting_structure": "a calculated one from the Open Quantum Materials Database"}, "ground_state": {"method": "r²SCAN+U", "program": "dft", "energy_above_hull_meV_per_atom": 10, "magnetic_order": "antiferromagnetic", "kind_of_order_is_decided_in_this_method": false}, "notes_on_the_results": {"notes": ["In the calculated order, spins are parallel out to 4.45 Å, and opposed in all of the Cu–Cu pairs at 5.76 Å and in none at 7.02 Å. The real crystal's pattern can be another.", "It is an altermagnet, of d-wave type. No translation or inversion takes one spin's atoms to the other's, but a twofold screw rotation does. So the two spins' bands are split, with a sign that changes across two surfaces through Γ. Of the orders that were searched, the best that isn't an altermagnet lies within 0.5 meV per Cu of it, which is too close to rank. That compares the best order of each sort on the structure and k-points of the search's rougher runs, and so leaves out what each gains by relaxing. An order that alternates from cell to cell is no altermagnet. For each of the 7 distinct ways to double the cell, the one that is most like this order was also run, with no atom moved from this order's own relaxed structure. The lowest of those, which alternates across the (001) planes, lies within 0.5 meV per Cu of it, which is too close to rank. The energy that is given for the best other order counts the lowest of the doubled cells too.", "The splittings leave out spin–orbit coupling, and are between each band and the same band of the other spin at its k-point. The largest splitting found in the top 1 eV of the filled states is 0.13 eV, between −0.76 and −0.63 eV from the valence top, at a point near k = (0.11, 0.3, 0.14). Bands are paired in order of energy, which understates a splitting where they cross. Here k is in the reciprocal axes of the conventional cell.", "The remaining notes are on the crystal's structure and ground state.", "The magnetic order is undecided, since the lowest states are too close to rank with confidence.", "The gap depends on the order: in r²SCAN+U and on the same k-points, another state, with a net moment of 1.0 μB per formula unit, has a gap that is 0.07 eV narrower."]}, "run_times": {"this_property": ["r²SCAN+U single point, 8 runs (spin-polarised): from 22 s (34 atoms, 64 k-points) to 1.8 min (68 atoms, 32 k-points) on 16 vCPUs (AMD EPYC), summing to 7.4 min."]}}